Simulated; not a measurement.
{"formula": "LaSbTe", "space_group": "I4/mmm", "property": "orbital make-up of the electronic states", "method": {"name": "r²SCAN+rVV10, with Löwdin's projections of the states", "program": "our DFT code", "known_error": "In our tests on 61 crystals, our DFT code and VASP agreed within 0.05 eV on a centre and 1 point on a share nine times in ten, but another choice of orbitals often changes a share by 10 to 60% of itself, and typically moves a centre by 0.1 eV, or by 0.3 for an early metal's d and 0.7 for a metal's p."}, "notes": ["Our DFT code projects the states on free atoms' orbitals, made orthogonal by Löwdin's method, and our own script averages over energy, so counts and shares are approximate.", "A shell's centre is the mean energy of the middle 80% of its filled states, over all its element's atoms, and its marks are the means around their 10% and 90% points. Its count includes its share of the bonds, so a formally empty shell has one too.", "Energies are from the Fermi level, and states are counted down to −12 eV, or −17 for La 5d, Sb 5s, Sb 5p, Te 5s and Te 5p. A shell may have gaps between its marks, so its centre is a mean and needn't be a level. Weight in a distant band can pull a mark far out, and the centre too.", "Densities of states are of both spins, and are converged to about 5%, except beside narrow peaks and in dips. Those at the Fermi level are averaged over about 0.1 eV, so beside a steep edge they take in its tail.", "The rest of the states lies in shells that aren't named, such as most elements' outer s, or in no orbital, as between the atoms. Most metals' empty p shells aren't projected on, so their neighbours' counts and shares take in part of that weight.", "The d shell of La is wide enough to take in part of the neighbours' states, so its weight in the filled states and at the Fermi level can be too high.", "The f shell of La is empty in the free atom, so its count is mixed in from other states, and its weight in the filled states and at the Fermi level depends much on the projection.", "These states are calculated without spin–orbit coupling, which would split Sb 5p and Te 5p."], "caution": "The crystal's structure or ground state is in some doubt; see the notes after the results.", "values": {"filled_shells": {"La 5d": {"electrons_per_atom": 2.0, "centre_eV": null, "lower_mark_eV": null, "upper_mark_eV": -0.9}, "La 4f": {"electrons_per_atom": 0.2, "centre_eV": -1.39, "lower_mark_eV": -4.2, "upper_mark_eV": -0.4}, "Sb 5s": {"electrons_per_atom": 1.7, "centre_eV": -8.97, "lower_mark_eV": -10.9, "upper_mark_eV": -4.7}, "Sb 5p": {"electrons_per_atom": 3.4, "centre_eV": -2.43, "lower_mark_eV": null, "upper_mark_eV": -0.7}, "Te 5s": {"electrons_per_atom": 1.7, "centre_eV": -10.46, "lower_mark_eV": -10.8, "upper_mark_eV": -10.1}, "Te 5p": {"electrons_per_atom": 4.5, "centre_eV": -2.13, "lower_mark_eV": -3.5, "upper_mark_eV": -0.8}}, "states_at_the_fermi_level_per_eV_per_atom": 0.2, "mean_states_per_eV_per_atom_in_ranges_from_the_fermi_level": {"−1.5 to 0 eV": 0.73, "−0.3 to 0 eV": 0.18, "0 to 0.3 eV": 0.12, "0 to 1.5 eV": 0.16}, "shares_at_the_fermi_level_percent": {"Te 5p": 42, "Sb 5p": 39, "La 4f": 6, "La 5d": 5, "Sb 5s": 5, "Te 5s": 1, "the rest": 3}, "states_at_the_fermi_level_per_eV_per_atom_of_its_element": {"La 5d": 0.029, "La 4f": 0.034, "Sb 5s": 0.028, "Sb 5p": 0.23, "Te 5s": 0.004, "Te 5p": 0.25}}, "structure": {"cell": {"a": 4.391, "c": 19.344}, "sites": [["La", "4e", 0, 0, 0.1389], ["Sb", "4c", 0, 0.5, 0], ["Te", "4e", 0, 0, 0.3128]], "relaxed_in": "r²SCAN+rVV10", "starting_structure": "a calculated one from the Alexandria database"}, "ground_state": {"method": "r²SCAN+rVV10", "program": "our DFT code", "energy_above_hull_meV_per_atom": 13, "magnetic_order": "none"}, "notes_on_the_results": {"notes": ["Part of La 5d lies far down, among the s bands, which pull its lower mark down to −9.0 eV, and can pull its centre too, which comes out at −2.67 eV, so neither is given as a value.", "Part of Sb 5p lies far down, among the s bands, which pull its lower mark down to −6.3 eV, so that isn't given as a value.", "Within 1.5 eV of the Fermi level the density of states, per eV and atom and averaged over about 0.1 eV, is highest (1.44) at −1.45 eV. It stays above half of that from −2.53 to −0.68 eV, which reaches beyond those 1.5 eV. Within 1.5 eV of the Fermi level it is lowest (0.10) at +0.10 eV.", "The remaining notes are on the crystal's structure and ground state.", "The crystal lies 13 meV per atom above another structure of this formula, one from the Materials Project in space group P4/nmm."]}, "run_times": {"this_property": ["Our DFT code, r²SCAN+rVV10 single point with density of states (6 atoms, 8×8×8 k-mesh, 15×15×15 k-mesh for the density of states): 29 s on 16 vCPUs (Intel Xeon)."]}}